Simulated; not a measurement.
{"formula": "Ba2PdZn6Al", "space_group": "R-3m", "property": "relaxed structure and formation energy", "method": {"name": "r²SCAN", "program": "dft", "known_error": "On alloys and other crystals with few anions or none in our tests, it missed measured formation enthalpies by 0.05 eV per atom and volumes by 1.5% on average. Its competing phases and elements may have used any of our builds. Put on one zero, their energies agreed within 0.13 meV per atom in nine of ten, but about one magnetic run in fifty ended in another state."}, "notes": ["A learned potential took the relaxation's first steps, and DFT finished it. No distortion of lower symmetry was looked for, except any that an order of spins or orbitals brings, so the crystal may be unstable against one.", "The hull is built from a list of measured and predicted phases of these elements, in the same method. Most of those were relaxed by a learned potential and then loosely by DFT, which in a few left the potential's cell as it was.", "In our tests the cohesive energies of 22 transition metals missed by 0.4 eV per atom on average, and a compound carries its elements' errors in proportion.", "The states at the Fermi level are averaged over about 0.1 eV.", "Our list of phases has no other structure of this formula, so none was compared."], "structure": {"cell": {"a": 6.64, "c": 17.684}, "sites": [["Ba", "6c", 0, 0, 0.2061], ["Pd", "3a", 0, 0, 0], ["Zn", "18h", 0.1319, 0.8681, 0.6204], ["Al", "3b", 0, 0, 0.5]], "relaxed_in": "r²SCAN", "before_relaxation": {"source": "a calculated one from the Alexandria database", "space_group": "R-3m", "cell": {"a": 6.707, "c": 18.003}, "sites": [["Ba", "6c", 0, 0, 0.2078], ["Pd", "3a", 0, 0, 0], ["Zn", "18h", 0.1333, 0.8667, 0.6179], ["Al", "3b", 0, 0, 0.5]]}}, "values": {"formation_energy_eV_per_atom": -0.308, "energy_above_hull_meV_per_atom": 75, "cohesive_energy_eV_per_atom": 2.37, "band_gap_eV": 0.0, "states_at_fermi_level_per_eV_per_atom": 0.48, "unenhanced_sommerfeld_coefficient_mJ_per_K2_per_mol_of_atoms": 1.14, "density_g_per_cm3": 5.91, "volume_Å3_per_atom": 22.51, "magnetic_order": "none", "dimensions_of_bonding": 3, "is_polar": false, "nearest_neighbours_Å": {"Pd–Zn": 2.46, "Zn–Al": 2.61, "Ba–Zn": 3.42}, "neighbours": {"Ba": "12 Zn (3 at 3.42, 6 at 3.64 and 3 at 3.65 Å), 1 Pd at 3.65 Å, 3 Al at 3.90 Å and 3 Ba at 4.08 Å", "Pd": "6 Zn at 2.46 Å and 2 Ba at 3.65 Å", "Zn": "1 Pd at 2.46 Å, 1 Al at 2.61 Å, 4 Zn (2 at 2.63 and 2 at 2.84 Å) and 4 Ba (1 at 3.42, 2 at 3.64 and 1 at 3.65 Å)", "Al": "6 Zn at 2.61 Å and 6 Ba at 3.90 Å [icosahedron]"}, "lowest_mixture_of_other_formulas": [{"formula": "BaZn5", "space_group": "Cmcm", "share_of_atoms": 0.686, "formation_energy_eV_per_atom": -0.26, "structure_is_from": "the Materials Project"}, {"formula": "BaPd2Al3", "space_group": "Cmcm", "share_of_atoms": 0.171, "formation_energy_eV_per_atom": -0.74, "structure_is_from": "OQMD"}, {"formula": "Ba2PdZn", "space_group": "R3m", "share_of_atoms": 0.114, "formation_energy_eV_per_atom": -0.456, "structure_is_from": "OQMD"}, {"formula": "PdAl", "space_group": "P2_13", "share_of_atoms": 0.029, "formation_energy_eV_per_atom": -0.926, "structure_is_from": "the Materials Project"}], "energy_above_that_mixture_meV_per_atom": 75}, "notes_on_the_results": {"notes": ["The formation energy is relative to bcc Ba, fcc Pd (ferromagnetic in r²SCAN, unlike the real metal; the moments lower that metal by about 10 meV per Pd atom), hcp Zn and fcc Al.", "No lower state came from starting with parallel spins."]}, "run_times": {"relaxation_and_ground_state": ["The learned potential PET-MAD, first guess at the structure, which DFT may not use (10 atoms): 11 s on 4 vCPUs (AMD EPYC).", "r²SCAN single point, 5 runs (10 atoms): from 8 s (162 k-points, light settings) to 33 s (432 k-points) on 4 vCPUs (Intel Xeon), summing to 1.7 min.", "r²SCAN relaxation (10 atoms, 6×6×6 k-mesh, 5 steps): 14 s on 16 vCPUs (Intel Xeon).", "r²SCAN single point with band energies (10 atoms, 6×6×6 k-mesh, bands at 111 k-points): 9 s on 16 vCPUs (Intel Xeon).", "Together these used 14 vCPU-minutes."]}}